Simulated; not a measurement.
{"material": "amorphous Co₄₁B₂₄Ta₂₀Fe₁₅", "nominal_atomic_percent": {"B": 24.0, "Co": 41.0, "Fe": 15.0, "Ta": 20.0}, "how_its_cells_were_made": "The learned potential PET-OMat-S 1.0 cooled 4 melts of about 100 atoms (starting temperature 3700 to 4300 K) at 100 to 120 K/ps, with its pressure corrected to DFT's, to 45% of their starting temperature, and then to 300 K in a few ps. VASP, in r²SCAN at one k-point, with collinear spin from a ferromagnetic start, then relaxed each glass's atoms and volume at 0 K. So fast a quench leaves more disorder than a real glass has, and the composition may really crystallise or unmix.", "cell": "Number 4 of 4. One cell's values scatter about the glass's.", "atoms_in_the_cell": {"B": 24, "Co": 42, "Fe": 15, "Ta": 20}, "structure": {"method": "A learned potential's quench, relaxed in r²SCAN by VASP.", "cubic_cell_side_angstrom": 10.353, "positions_angstrom": {"B": [[4.81, 8.02, 1.41], [0.6, 8.4, 5.17], [5.35, 5.17, 2.22], [6.15, 6.81, 7.1], [6.69, 0.32, 2.17], [6.77, 6.11, 9.67], [7.01, 0.17, 8.72], [5.49, 3.42, 4.91], [7.19, 7.88, 4.28], [8.37, 7.49, 1.43], [1.97, 9.03, 4.39], [9.86, 2.14, 6.61], [7.34, 2.03, 1.83], [3.84, 6.17, 9.11], [0.27, 1.3, 2.91], [8.32, 9.21, 6.38], [0.33, 6.66, 10.24], [5.35, 3.05, 9.75], [6.09, 9.28, 9.46], [2.56, 7.0, 8.3], [4.53, 1.73, 0.26], [8.1, 1.4, 9.07], [4.31, 9.29, 8.9], [1.84, 0.97, 2.08]], "Co": [[4.78, 5.67, 4.42], [1.87, 7.22, 6.42], [5.08, 0.76, 8.87], [5.41, 7.46, 8.76], [10.1, 6.48, 1.72], [6.62, 4.45, 3.58], [8.45, 4.82, 4.96], [4.18, 3.86, 3.12], [8.7, 6.42, 10.02], [4.15, 6.17, 6.88], [2.17, 2.79, 3.14], [7.42, 4.03, 9.97], [3.51, 8.01, 10.21], [0.3, 0.41, 0.79], [5.57, 7.81, 5.33], [1.75, 8.8, 8.51], [9.05, 2.84, 8.29], [6.62, 7.85, 0.54], [1.21, 2.42, 9.11], [0.73, 2.67, 1.36], [6.3, 4.97, 6.09], [3.13, 0.38, 7.75], [9.09, 8.4, 4.66], [5.53, 1.46, 6.28], [7.24, 5.57, 1.4], [5.04, 9.92, 0.71], [10.03, 8.45, 6.97], [5.36, 9.4, 3.1], [8.42, 6.49, 3.36], [3.66, 2.61, 8.65], [3.78, 8.49, 7.08], [7.82, 7.15, 6.15], [3.4, 7.52, 4.65], [1.67, 9.71, 6.27], [4.96, 6.0, 0.4], [5.81, 3.4, 1.36], [1.83, 0.66, 4.09], [2.18, 5.89, 10.27], [8.62, 1.14, 3.07], [0.37, 6.46, 8.29], [0.17, 4.09, 6.97], [8.06, 0.72, 7.13]], "Fe": [[5.39, 4.82, 8.52], [6.54, 2.71, 8.04], [6.04, 1.95, 3.51], [4.37, 3.6, 6.64], [9.02, 2.13, 0.36], [1.1, 4.8, 2.44], [3.79, 2.25, 4.74], [1.41, 8.11, 0.89], [6.0, 9.47, 7.1], [1.26, 7.12, 3.62], [5.97, 7.06, 2.84], [10.11, 8.56, 9.72], [7.75, 8.91, 2.62], [4.0, 1.34, 2.29], [6.6, 1.46, 0.12]], "Ta": [[10.29, 4.36, 9.94], [3.02, 9.24, 2.38], [0.01, 0.42, 8.32], [4.02, 10.09, 5.13], [8.19, 5.14, 7.76], [8.78, 3.84, 2.36], [3.27, 6.33, 2.25], [7.78, 2.64, 5.53], [7.92, 8.15, 8.46], [2.63, 0.4, 10.19], [8.2, 9.92, 0.42], [3.05, 3.64, 0.55], [7.04, 10.23, 4.75], [10.27, 9.24, 2.64], [10.2, 6.14, 5.65], [1.9, 2.04, 6.43], [2.29, 4.67, 7.98], [2.43, 4.92, 4.94], [9.94, 0.34, 5.25], [0.11, 3.15, 4.51]]}}, "density": {"method": "The volume that VASP's r²SCAN gave after the learned potential's quench.", "known_error": "Against 31 measured amorphous metals it was 3% high on average, and its root-mean-square error in a change was 9%.", "g_per_cm3": 10.8}}